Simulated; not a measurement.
{"material": "amorphous Si₃₉B₂₆Zn₂₃Na₁₂ oxide", "family": "silicate glasses and oxynitrides", "design": {"base": "Si", "second": "Zn", "second_percent": 23, "third": "Na", "third_percent": 12, "fourth": "B", "fourth_percent": 26, "nitrogen": 0}, "nominal_atomic_percent": {"B": 10.57, "Na": 4.88, "O": 59.35, "Si": 15.85, "Zn": 9.35}, "method": "One cell of this glass, which learned potentials quenched from the melt and DFT then relaxed. One cell's values scatter about the glass's. Springs kept the hot anions from pairing. So fast a quench leaves more disorder than a real glass has, and the composition may really crystallise or unmix. VASP then calculated the cells in r²SCAN+rVV10 at one k-point, without spin. A cell counts as relaxed if no force is over 0.15 eV/Å. A learned potential proposes how the ions follow a strain or a field, and directions in which it slides are pinned. That can leave one cell's modulus a fifth too high. The moduli are Voigt's averages, an upper bound. Neighbours are counted within 1.32 times the cation's usual distance to its three nearest anions, and their means are over the cations. The mean bond length averages each kind of bond's median. The formation energy is from the elements' crystals and molecules, whose runs had their own cutoff and k-meshes, with no correction. The electrons' responses are plain r²SCAN's. The spectrum is of independent electrons on a finer mesh, with the empty bands raised by HSE06's shift. Tauc's line is fitted where α is 30,000 to 200,000 per cm, and no gap is given where it ends well below the cells' lowest transitions. The index is at 633 nm, from ε∞ in a finite field, with that spectrum's dispersion.", "check_against_measurements": {"summary": "Against measurements on dense films and bulk glasses of oxides and oxynitrides, this method's mean error, and its root-mean-square error in a change, were: density 1% low and 5% (45 cases); Young's modulus 18% low and 21% (29 cases); index 1% high and 3% (34 cases); dielectric constant κ 3% low and 37% (76 cases); Tauc gap 13% low and 23% (31 cases, and 1 with no value). Over amorphous materials of all sorts, they were 1% high and 2% for 50 bond lengths, and 1% high and 13% for 53 coordination numbers. No formation energy or thermal conductivity was compared.", "properties": {"density": {"bar": "met", "least_change_taken_as_resolved": "12%"}, "Young's modulus": {"bar": "missed, with an error in a change of 21% (23% among films), against a bar of 11% and 64% for predicting no change", "least_change_taken_as_resolved": "26%"}, "refractive index": {"bar": "missed, with an error in a change of 4.1% among films, against a bar of 3.5% and 19% for predicting no change", "least_change_taken_as_resolved": "7%"}, "dielectric constant κ": {"bar": "missed, with an error in a change of 37% (45% among films), against a bar of 15% and 90% for predicting no change", "least_change_taken_as_resolved": "57%"}, "Tauc gap": {"bar": "missed, with an error in a change of 23%, against a bar of 9% and 39% for predicting no change", "least_change_taken_as_resolved": "26%"}, "mean bond length": {"bar": "missed, with an error in a change of 2.7% among films, against a bar of 2% and 22% for predicting no change", "least_change_taken_as_resolved": "4%"}, "mean coordination number": {"bar": "missed, with an error in a change of 13% (15% among films), against a bar of 10% and 69% for predicting no change", "least_change_taken_as_resolved": "17%"}}}, "atoms_in_the_cell": {"B": 11, "Na": 5, "O": 61, "Si": 16, "Zn": 10}, "density_g_per_cm3": 2.57, "youngs_modulus_gpa": 46.893, "mean_coordination": 3.857, "mean_bond_length_angstrom": 1.776, "formation_energy_ev_per_atom": -2.519, "static_dielectric_constant": 5.027, "refractive_index": 1.511, "tauc_gap_ev": 4.931, "bulk_modulus_gpa": 32.69, "shear_modulus_gpa": 18.595, "electronic_dielectric_constant": 2.25, "hse06_gap_between_levels_at_gamma_ev": 4.817, "failures": [], "structure_from_the_learned_potential": {"cubic_cell_side_angstrom": 11.438, "positions_angstrom": {"B": [[8.732, 3.085, 5.385], [7.545, 8.392, 0.876], [4.398, 7.975, 9.84], [2.067, 10.424, 8.563], [4.978, 2.113, 5.492], [10.902, 2.86, 4.786], [6.221, 9.433, 8.946], [8.367, 8.657, 8.009], [0.366, 5.035, 5.09], [3.874, 6.329, 3.395], [7.937, 11.094, 8.54]], "Na": [[9.203, 2.505, 2.335], [1.95, 6.439, 9.791], [5.267, 5.972, 0.547], [4.715, 10.896, 7.049], [9.921, 9.808, 10.47]], "O": [[3.112, 11.27, 8.864], [0.934, 6.766, 0.372], [3.369, 1.011, 11.29], [10.627, 11.069, 5.078], [0.715, 4.419, 1.647], [6.515, 3.4, 8.881], [5.129, 9.158, 9.709], [6.228, 8.135, 1.058], [3.955, 1.62, 4.696], [2.754, 7.681, 5.976], [8.351, 3.694, 4.208], [1.54, 1.797, 9.528], [4.275, 7.574, 3.848], [8.944, 6.288, 4.129], [5.505, 1.38, 6.456], [4.594, 4.503, 10.224], [8.82, 9.905, 8.38], [5.469, 3.383, 5.272], [8.47, 7.376, 1.186], [5.124, 8.874, 6.074], [4.683, 1.65, 2.138], [3.465, 6.144, 2.141], [0.03, 2.729, 3.558], [0.882, 7.076, 7.864], [10.969, 1.516, 7.786], [9.82, 4.986, 8.435], [9.18, 2.785, 9.796], [4.191, 2.173, 9.097], [8.194, 0.254, 9.87], [10.02, 5.391, 0.614], [7.538, 5.455, 10.985], [7.85, 4.967, 2.096], [6.512, 10.699, 8.632], [0.932, 9.752, 3.519], [2.397, 9.24, 8.014], [5.709, 2.226, 11.242], [6.509, 5.606, 4.373], [10.689, 0.719, 10.369], [2.538, 0.315, 2.892], [8.682, 1.286, 0.635], [8.129, 9.508, 0.378], [5.525, 11.122, 0.619], [3.716, 7.822, 10.994], [2.561, 2.918, 2.814], [11.223, 6.247, 5.325], [8.325, 3.294, 6.615], [3.974, 5.28, 4.306], [2.998, 9.337, 1.854], [9.778, 2.146, 5.122], [0.593, 9.131, 6.132], [4.401, 7.088, 8.799], [8.179, 0.581, 7.485], [11.237, 3.892, 5.658], [10.255, 8.536, 4.335], [3.335, 9.888, 4.507], [9.043, 7.72, 7.408], [0.771, 10.806, 8.805], [6.987, 8.383, 8.404], [11.132, 6.619, 2.697], [1.338, 4.882, 4.17], [5.302, 5.604, 6.704]], "Si": [[8.449, 5.821, 0.799], [1.593, 8.209, 6.99], [0.24, 0.906, 9.096], [5.271, 4.966, 5.201], [10.384, 6.98, 4.071], [2.456, 10.154, 3.153], [11.431, 5.858, 1.282], [3.902, 8.489, 5.119], [11.323, 9.691, 4.782], [5.3, 3.082, 9.917], [9.169, 1.388, 10.546], [1.236, 3.751, 3.001], [4.814, 1.125, 0.617], [7.882, 5.18, 3.698], [3.442, 1.616, 3.174], [3.045, 1.232, 9.715]], "Zn": [[10.482, 6.55, 7.673], [9.781, 0.373, 6.518], [5.597, 7.487, 7.209], [6.964, 2.112, 7.447], [2.518, 7.517, 1.185], [7.429, 11.233, 0.335], [4.961, 5.233, 8.541], [10.021, 3.202, 7.933], [4.75, 9.292, 0.838], [8.316, 4.537, 9.547]]}}, "structure_relaxed_by_dft": {"cubic_cell_side_angstrom": 11.433, "positions_angstrom": {"B": [[8.721, 3.098, 5.354], [7.529, 8.383, 0.831], [4.376, 7.981, 9.852], [2.091, 10.433, 8.529], [4.96, 2.075, 5.516], [10.925, 2.885, 4.813], [6.231, 9.433, 8.976], [8.359, 8.661, 7.981], [0.357, 5.068, 5.106], [3.861, 6.305, 3.396], [7.958, 11.102, 8.554]], "Na": [[9.481, 1.806, 2.657], [1.898, 6.584, 9.77], [5.289, 5.92, 0.59], [4.717, 10.848, 7.087], [9.928, 9.804, 10.477]], "O": [[3.144, 11.256, 8.876], [0.887, 6.774, 0.359], [3.381, 1.028, 11.285], [10.564, 11.089, 5.004], [0.727, 4.441, 1.666], [6.566, 3.382, 8.885], [5.138, 9.151, 9.737], [6.213, 8.108, 1.039], [3.944, 1.597, 4.697], [2.709, 7.692, 5.913], [8.36, 3.679, 4.157], [1.573, 1.803, 9.484], [4.278, 7.558, 3.824], [8.937, 6.262, 4.078], [5.505, 1.32, 6.457], [4.629, 4.486, 10.256], [8.826, 9.895, 8.392], [5.427, 3.362, 5.338], [8.481, 7.393, 1.142], [5.103, 8.86, 6.06], [4.685, 1.663, 2.139], [3.42, 6.107, 2.148], [0.087, 2.74, 3.599], [0.85, 7.124, 7.825], [10.972, 1.536, 7.76], [9.8, 5.006, 8.401], [9.226, 2.802, 9.828], [4.224, 2.181, 9.087], [8.225, 0.279, 9.873], [9.974, 5.36, 0.684], [7.521, 5.473, 10.954], [7.684, 5.054, 2.083], [6.526, 10.705, 8.669], [0.906, 9.768, 3.484], [2.416, 9.257, 7.953], [5.748, 2.196, 11.231], [6.52, 5.574, 4.461], [10.726, 0.72, 10.35], [2.527, 0.328, 2.864], [8.749, 1.241, 0.674], [8.086, 9.501, 0.299], [5.522, 11.111, 0.647], [3.677, 7.832, 10.996], [2.586, 2.945, 2.83], [11.186, 6.278, 5.331], [8.306, 3.295, 6.585], [3.979, 5.27, 4.322], [2.965, 9.334, 1.822], [9.792, 2.158, 5.112], [0.578, 9.193, 6.097], [4.366, 7.107, 8.797], [8.19, 0.58, 7.483], [11.227, 3.923, 5.684], [10.218, 8.547, 4.312], [3.326, 9.883, 4.464], [9.01, 7.734, 7.333], [0.793, 10.822, 8.743], [6.976, 8.387, 8.391], [11.149, 6.639, 2.705], [1.339, 4.913, 4.196], [5.25, 5.595, 6.748]], "Si": [[8.405, 5.821, 0.802], [1.571, 8.243, 6.94], [0.263, 0.92, 9.065], [5.256, 4.945, 5.247], [10.356, 6.988, 4.055], [2.437, 10.16, 3.122], [11.4, 5.855, 1.29], [3.891, 8.485, 5.083], [11.285, 9.708, 4.739], [5.347, 3.076, 9.915], [9.212, 1.398, 10.572], [1.266, 3.787, 3.016], [4.826, 1.127, 0.623], [7.847, 5.164, 3.68], [3.441, 1.621, 3.173], [3.076, 1.24, 9.704]], "Zn": [[10.449, 6.551, 7.588], [9.791, 0.393, 6.504], [5.586, 7.48, 7.207], [6.953, 2.099, 7.438], [2.494, 7.494, 1.188], [7.418, 11.24, 0.306], [4.884, 5.242, 8.573], [9.987, 3.208, 7.936], [4.743, 9.283, 0.851], [8.312, 4.532, 9.536]]}}, "run_times": ["melt and quench on the learned potential PET-MAD-S 1.6 (with VASP's single points, to correct its pressure), 6 runs (99 to 103 atoms): 8,252 to 9,213 s each on 4 vCPUs (AMD EPYC).", "r²SCAN+rVV10 relaxation in VASP, 6 runs (99 to 103 atoms): 925 to 3,848 s each on 16 vCPUs (AMD EPYC, Intel Xeon).", "r²SCAN response to a field in VASP, 4 runs (99 to 103 atoms): 797 to 1,898 s each on 16 vCPUs (AMD EPYC, Intel Xeon).", "r²SCAN+rVV10 force constants in VASP, 4 runs (99 to 103 atoms): 968 to 1,925 s each on 16 vCPUs (AMD EPYC, Intel Xeon).", "r²SCAN+rVV10 elastic constants in VASP, 6 runs (99 to 103 atoms): 1,960 to 4,923 s each on 16 vCPUs (AMD EPYC).", "HSE06 levels in VASP, 4 runs (99 to 103 atoms): 122 to 281 s each on 16 vCPUs (AMD EPYC, Intel Xeon).", "r²SCAN optical spectrum in VASP, 4 runs (99 to 103 atoms): 522 to 1,011 s each on 16 vCPUs (AMD EPYC, Intel Xeon).", "r²SCAN response to a field in VASP (again, by damped steps, as the Born charges had missed their sum rule), 2 runs (99 to 103 atoms): 1,211 to 1,803 s each on 16 vCPUs (Intel Xeon)."]}